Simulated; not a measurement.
{"series": "Crystals of M(C11H19Si)2 (C11H19Si is CC1(C)C=C[C-]([Si](C)(C)C)C=C1)", "what_changes": "the metal M, or the crystal's form", "about": "These values are gathered from the members' own records, and the series may have further members that aren't given here. A pair of members is compared in the methods that have both. The methods disagree on it if two put it in opposite orders, each by more than any stated margin, and it's otherwise too close to tell if one is within that margin. Signs are counted likewise. A percentage is null where the mean size is within the margin. Agreement between methods doesn't show that they're right.", "quantities": [{"quantity": "the static energy of sublimation, in kJ/mol", "methods_and_checks": ["Plane-wave PAW DFT in VASP 6.6.1, at 520 eV, without spin–orbit coupling. rev-vdW-DF2 relaxed the crystal, with its cell and in its starting symmetry unless a mode at Γ proved clearly unstable, and the free molecule. r²SCAN-D4, r²SCAN+rVV10 and, in all but the dearest crystals, PBE0-D4 are single points on those structures. The compound is taken to stay this crystal and to evaporate whole: melting, other crystal forms, the loss of a ligand and decomposition weren't calculated, so a value doesn't show that it can be sublimed. In a check against measurements, rev-vdW-DF2 met our marks for enthalpies and temperatures, but missed our mark for changes between like compounds. They're mostly halides, carbonyls, cyclopentadienyls and β-diketonates, with no amide or alkoxide. Some vibrations, single points and gases' shapes were redone after its first scores. On 69 measured crystals the enthalpy's mean error was 13% in rev-vdW-DF2, 13% in r²SCAN-D4, 19% in r²SCAN+rVV10 and 11% in PBE0-D4, with biases of +8%, +3%, +17% and +3%. Part of that is the measurements', as two of one compound differ by 13% on average, in the 39 that have several. In rev-vdW-DF2 the change between 92 like pairs was off by 14 kJ/mol (81% of its mean size), with the right sign in 40 of the 53 changes of 10 kJ/mol or more. On 29, the kelvins at which a measured pressure is reached were off by 8%, 12%, 8% and 12%, in that order of methods, and the pressures by a mean 1.0, 1.6, 1.0 and 1.7 powers of ten. For the 16 metal-organics, hypothetical packings included, log10 of the calculated pressure over the measured one averaged +1.2, +1.9, +0.1 and +2.4, and 9 M(acac)3's entropies of sublimation were 12 to 20% too high, which r²SCAN+rVV10's high enthalpies offset. Hypothetical packings were off by 24% in 25 enthalpies and 15% in 6 temperatures, in rev-vdW-DF2. The worst temperature, ZrBr4's, was off by -44%."], "members": [{"member": "Fe(C11H19Si)2 in P2_1/c, COD 4070624", "rev-vdW-DF2": 127.1, "r²SCAN-D4": 109.0, "r²SCAN+rVV10": 127.8, "PBE0-D4": 106.6}, {"member": "Ru(C11H19Si)2 in P2_1/c, hypothetical, packed as its analogue in COD 4070624", "rev-vdW-DF2": 118.2, "r²SCAN-D4": 100.0, "r²SCAN+rVV10": 118.8, "PBE0-D4": 100.4}], "agreement": {"margin": 2.0, "all methods": {"on_each_member's_sign": {"agree": 2, "disagree": 0}, "on_each_pair's_order": {"agree": 1, "disagree": 0}}, "r²SCAN-D4 against rev-vdW-DF2": {"on_each_member's_sign": {"agree": 2, "disagree": 0}, "on_each_pair's_order": {"agree": 1, "disagree": 0}, "mean_difference": -18.1, "mean_absolute_difference_as_percent_of_the_mean_size": 14.8, "mean_absolute_difference_in_changes_between_members_as_percent_of_their_mean_size": 1.1}, "r²SCAN+rVV10 against rev-vdW-DF2": {"on_each_member's_sign": {"agree": 2, "disagree": 0}, "on_each_pair's_order": {"agree": 1, "disagree": 0}, "mean_difference": 0.65, "mean_absolute_difference_as_percent_of_the_mean_size": 0.5, "mean_absolute_difference_in_changes_between_members_as_percent_of_their_mean_size": 1.1}, "PBE0-D4 against rev-vdW-DF2": {"on_each_member's_sign": {"agree": 2, "disagree": 0}, "on_each_pair's_order": {"agree": 1, "disagree": 0}, "mean_difference": -19.1, "mean_absolute_difference_as_percent_of_the_mean_size": 15.6, "mean_absolute_difference_in_changes_between_members_as_percent_of_their_mean_size": 30.3}}}]}